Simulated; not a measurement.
{"formula": "C7H11N3O2S", "space_group": "P-1", "property": "refractive index and optical absorption", "method": {"name": "r²SCAN+rVV10 by independent particles, moved to HSE06's gap, without excitons, local fields, phonons or spin–orbit coupling", "program": "dft", "known_error": "In our tests on three crystals of molecules or rare-gas atoms the refractive index was 6 to 9% too high, partly because their relaxed cells are denser than the measured ones."}, "notes": ["Local fields, which are strong in a molecule or a molecular ion, would lower the index most along its bonds, and can halve the birefringence, though they hardly changed a carbonate's.", "The onsets rest on HSE06's gap, which is too narrow in such crystals, and leave out excitons, which lower a real edge and so take back much of that error, or reverse it. In our two tests, that gap lay 0.3 and 0.4 eV above the measured edge of absorption.", "Coordinates of k are in the reciprocal axes of the conventional cell.", "The remaining notes are on the crystal's structure and ground state.", "In a crystal of molecules, the gap in r²SCAN+rVV10 was typically 35 to 45% narrower than by G₀W₀ in our tests."], "values": {"refractive_index_at_long_wavelengths": 1.75, "electronic_permittivity": 3.05, "refractive_index_at_589_nm": 1.78, "refractive_index_at_589_nm_by_polarisation": {"nearly perpendicular to the ac plane": 1.56, "at 38° from c": 1.86, "at 21° from a": 1.91}, "birefringence_at_long_wavelengths": 0.314, "birefringence_at_589_nm": 0.351, "abbe_number": 28, "onset_of_direct_absorption_at_1_per_μm_eV": 4.33, "onset_above_band_gap_eV": 0.02, "onset_of_direct_absorption_at_10_per_μm_eV": 4.58, "direct_absorption_at_589_nm_per_μm": 0, "efficiency_of_an_ideal_solar_cell_0.5_μm_thick_by_direct_absorption_percent": 0.0}, "structure": {"cell": {"a": 6.929, "b": 7.306, "c": 9.777, "alpha": 81.76, "beta": 73.12, "gamma": 64.35}, "sites": [["C", "2i", 0.0505, 0.2396, 0.3837], ["C", "2i", 0.1192, 0.2238, 0.2317], ["C", "2i", 0.1529, 0.2066, 0.9502], ["C", "2i", 0.1587, 0.7407, 0.5235], ["C", "2i", 0.2373, 0.2291, 0.4209], ["C", "2i", 0.3555, 0.6852, 0.1383], ["C", "2i", 0.3807, 0.6993, 0.2834], ["H", "2i", 0.0828, 0.1735, 0.8757], ["H", "2i", 0.1354, 0.285, 0.6305], ["H", "2i", 0.1718, 0.3487, 0.9201], ["H", "2i", 0.2269, 0.8263, 0.1113], ["H", "2i", 0.3122, 0.0817, 0.9526], ["H", "2i", 0.3133, 0.5585, 0.135], ["H", "2i", 0.4075, 0.2538, 0.5473], ["H", "2i", 0.4097, 0.8329, 0.2903], ["H", "2i", 0.4513, 0.8039, 0.7131], ["H", "2i", 0.5089, 0.6631, 0.0572], ["H", "2i", 0.5134, 0.5633, 0.3125], ["O", "2i", 0.1735, 0.7199, 0.3859], ["O", "2i", 0.3122, 0.7414, 0.5625], ["N", "2i", 0.2716, 0.2323, 0.5489], ["N", "2i", 0.3254, 0.2042, 0.1794], ["N", "2i", 0.3945, 0.2066, 0.2976], ["S", "2i", 0.0427, 0.7708, 0.8773]], "relaxed_in": "r²SCAN+rVV10", "starting_structure": "a measured one from the Crystallography Open Database"}, "ground_state": {"method": "r²SCAN+rVV10", "program": "dft", "energy_above_hull_meV_per_atom": 194, "magnetic_order": "none"}, "notes_on_the_results": {"notes": ["Every transition is moved up by 0.89 eV, which makes the least direct gap 4.33 eV, as in HSE06. The band gap in HSE06 is 4.31 eV, and without phonons nothing is absorbed between the two.", "The transition across r²SCAN+rVV10's least direct gap, at a point near k = (0.39, 0.03, −0.33), is weak: its Kane energy 2|p|²/m is 0.22 eV, as a mean over polarisations. The first transition at that point whose mean Kane energy is 1 eV or more lies 0.77 eV higher.", "Some polarisation reaches 1 per μm at 4.33 eV, and at 4.71 eV all of them do, a spread of 0.38 eV. The first polarisation lies at 23° from c and the last at 22° from b, 85° apart.", "Up to 11 eV, the mean ε₂, smoothed by 0.1 eV, has 7 peaks, of which the lowest in energy and the most prominent are 1.7 at 4.7 eV, 1.8 at 5.7 eV, 2.6 at 6.4 eV and 2.5 at 9.4 eV.", "The remaining notes are on the crystal's structure and ground state.", "Its volume ends 8% smaller than in the measured structure from which it began. The calculation leaves out thermal and zero-point expansion."]}, "run_times": {"this_property": ["HSE06 single point with band energies (48 atoms, 18 k-points, bands at 9 k-points): 24 s on 16 vCPUs (AMD EPYC).", "r²SCAN+rVV10 single point with independent-particle optics (48 atoms, 48 k-points, 181 bands, k·p interpolation between the k-points): 39 s on 16 vCPUs (AMD EPYC).", "r²SCAN+rVV10 single point with independent-particle optics (48 atoms, 48 k-points, 1 k-point for the optics, 66 empty bands): 27 s on 16 vCPUs (AMD EPYC).", "Together these used 24 vCPU-minutes."]}}